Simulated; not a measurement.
{"formula": "K3Cu2MnBr9", "space_group": "P-3m1", "property": "band gap", "method": {"name": "HSE06, without phonons or spin–orbit coupling", "program": "dft", "known_error": "In our tests HSE06 left no gap in two magnets that are measured to have one of about 1 eV or more."}, "notes": ["The calculation keeps the crystal's symmetry, so it could miss a gap that needs orbitals or charges to order, or atoms to pair.", "The remaining notes are on the crystal's structure and ground state.", "r²SCAN binds monovalent Cu in halides too weakly against divalent Cu and the metal, by 0.3 to 0.5 eV for each Cu atom in our tests against measurement. So it makes the real CuCl, CuBr and CuI unstable, and halides with less Cu too stable.", "r²SCAN+U+rVV10 can choose the wrong magnetic order, or give one to a crystal that really has none."], "caution": "The crystal's structure or ground state is in some doubt; see the notes after the results.", "structure": {"cell": {"a": 7.265, "c": 8.91}, "sites": [["K", "1a", 0, 0, 0], ["K", "2d", "1/3", "2/3", 0.3282], ["Cu", "2d", "1/3", "2/3", 0.84], ["Mn", "1b", 0, 0, 0.5], ["Br", "3e", 0.5, 0, 0], ["Br", "6i", 0.1686, 0.8314, 0.669]], "relaxed_in": "r²SCAN+U+rVV10 (U = 1.7 eV on Mn)", "starting_structure": "a calculated one from the Alexandria database"}, "values": {"band_gap_eV": 0.0, "sizes_of_the_largest_moments_within_atomic_spheres_μB": {"Mn": 4.33, "Cu": 0.38, "Br": 0.13}}, "ground_state": {"method": "r²SCAN+U+rVV10", "program": "dft", "energy_above_hull_meV_per_atom": 45, "band_gap_eV": 0.0, "magnetic_order": "antiferromagnetic"}, "notes_on_the_results": {"notes": ["The remaining notes are on the crystal's structure and ground state.", "In its magnetic order, a distortion shifts atoms by up to 0.02 Å, which is averaged out in the structure that is given.", "The ground state's Fermi level lies about 0.8 eV below a gap of about 1.4 eV, with 8 holes between them for every 60 atoms.", "The crystal comes out as a metal with its U, which suits insulators: a U favours moments, and an order of charges or orbitals that would open a gap can be missed."]}, "run_times": {"this_property": ["HSE06 single point with band energies, 2 runs (60 atoms, 9 k-points, bands at 3 k-points, spin-polarised): 4.2 to 6.1 min each on 32 vCPUs (Intel Xeon).", "PBEsol+U single point, 2 runs (60 atoms, 4 k-points, spin-polarised): 44 to 57 s each on 4 vCPUs (Intel Xeon).", "PBEsol+U search for the lowest filling of the orbitals (60 atoms, 4 k-points, spin-polarised, light settings): 6.7 min on 4 vCPUs (Intel Xeon).", "Together these used 6.0 vCPU-hours."]}}